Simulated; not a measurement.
{"formula": "SrVTeO6", "space_group": "P312", "property": "magnetic ground state among collinear orders", "method": {"name": "r²SCAN", "program": "dft", "known_error": "On insulators without a U in our tests, it told rightly whether a magnet has a net moment or is an antiferromagnet in 124 of 135, missed measured ordered moments by 0.4 μB on average, and gave an order to 9 of 22 that really have none. Its competing phases and elements may have used one too. Put on one zero, their energies agreed within 0.13 meV per atom in nine of ten, but about one magnetic run in fifty ended in another state."}, "notes": ["The moments are spins alone, and a site's is that within a sphere whose radius is about 0.4 of its atom's shortest bond.", "The values with spin–orbit coupling rest on a further run, with no atom moved and the spins started along c. All the others leave it out."], "caution": "Some of these results are doubtful; see the notes after them.", "values": {"magnetic_order": "antiferromagnetic", "kind_of_order_is_decided_in_this_method": true, "net_moment_μB_per_formula_unit": 0.0, "site_moments_μB": {"V": [0.78, -0.78]}, "with_spin_orbit": {"sizes_of_spin_moments_μB": {"V": 0.77}}, "without_it_on_the_same_k_points": {"sizes_of_spin_moments_μB": {"V": 0.78}}, "list_of_orders": [{"order": "the ground state's order (spins opposed in 2/3 of the V–V pairs at 5.16 Å and all at 5.35 Å)", "energy_meV_per_magnetic_atom": -7.0}, {"order": "spins opposed in 2/3 of the V–V pairs at 5.16 Å and half at 5.35 Å", "energy_meV_per_magnetic_atom": -6.8}, {"order": "spins opposed in 2/3 of the V–V pairs at 5.16 Å and none at 5.35 Å", "energy_meV_per_magnetic_atom": -6.8}, {"order": "spins opposed in none of the V–V pairs at 5.16 Å and all at 5.35 Å", "energy_meV_per_magnetic_atom": -0.2}, {"order": "parallel spins", "energy_meV_per_magnetic_atom": 0}]}, "structure": {"cell": {"a": 5.165, "c": 5.351}, "sites": [["Sr", "1a", 0, 0, 0], ["V", "1d", "1/3", "2/3", 0.5], ["Te", "1f", "2/3", "1/3", 0.5], ["O", "6l", 0.388, 0.0004, 0.7026]], "relaxed_in": "r²SCAN", "starting_structure": "a calculated one, made by putting other elements into a structure from the Materials Project or the Crystallography Open Database and relaxing it with the learned potential PET-OMat"}, "ground_state": {"method": "r²SCAN", "program": "dft", "energy_above_hull_meV_per_atom": 22}, "notes_on_the_results": {"notes": ["By their coarse meshes of k-points, the list's energies can be several meV off.", "Spins are opposed in 2/3 of the V–V pairs at 5.16 Å and in all at 5.35 Å. The spins form alternating (101) layers, 3.4 Å apart.", "This is the lowest state found from six collinear starts. The list's distances and energies, per V, are from rougher runs with fewer k-points, on the structure relaxed from parallel spins. With the two compared states relaxed and with the full k-points, this state lies 7.4 meV per V below parallel spins. The list leaves out the state without moments, which lies at +439.", "Without a U, the gap in r²SCAN of a compound with moments on an open d shell can be several times too narrow."]}}